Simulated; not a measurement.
{"formula": "Ca3La3Sn4", "space_group": "Amm2", "property": "relaxed structure and formation energy", "method": {"name": "r²SCAN", "program": "dft", "known_error": "On alloys and other crystals with few anions or none in our tests, it missed measured formation enthalpies by 0.05 eV per atom and volumes by 1.5% on average. Its competing phases and elements may have used any of our builds. Put on one zero, their energies agreed within 0.13 meV per atom in nine of ten, but about one magnetic run in fifty ended in another state."}, "notes": ["A learned potential took the relaxation's first steps, and DFT finished it. No distortion of lower symmetry was looked for, except any that an order of spins or orbitals brings, so the crystal may be unstable against one.", "The values with spin–orbit coupling rest on a further run, with no atom moved and the spins started along c. All the others leave it out.", "The hull is built from a list of measured and predicted phases of these elements, in the same method. Most of those were relaxed by a learned potential and then loosely by DFT, which in a few left the potential's cell as it was.", "The states at the Fermi level are averaged over about 0.1 eV.", "A label such as Ca1 counts that element's sites, in the structure's order.", "The formation energy is relative to fcc Ca, double hcp La and grey Sn.", "Our list of phases has no other structure of this formula, so none was compared.", "r²SCAN puts grey tin, the reference for Sn, about 0.1 eV per atom too far below white tin, the metal (against the real difference in Mehl et al., arXiv:2010.07168). So a metal's formation energy can be about 0.1 eV too high for each Sn atom, as our fit to measured intermetallics also finds, with a wide scatter. That changes its energy above the hull only where elemental Sn is a competing phase."], "caution": "Some of these results are doubtful; see the notes after them.", "structure": {"cell": {"a": 4.762, "b": 11.691, "c": 11.681}, "sites": [["Ca", "2a", 0, 0, 0], ["Ca", "4e", 0.5, 0.249, 0.0766], ["La", "2a", 0, 0, 0.6566], ["La", "4d", 0, 0.174, 0.3268], ["Sn", "2b", 0.5, 0, 0.203], ["Sn", "2b", 0.5, 0, 0.4514], ["Sn", "4e", 0.5, 0.1247, 0.8266]], "relaxed_in": "r²SCAN", "before_relaxation": {"source": "a calculated one from the Alexandria database", "space_group": "Amm2", "cell": {"a": 4.737, "b": 11.708, "c": 11.693}, "sites": [["Ca", "2a", 0, 0, 0], ["Ca", "4e", 0.5, 0.249, 0.0763], ["La", "2a", 0, 0, 0.6556], ["La", "4d", 0, 0.1739, 0.3262], ["Sn", "2b", 0.5, 0, 0.202], ["Sn", "2b", 0.5, 0, 0.4518], ["Sn", "4e", 0.5, 0.1254, 0.8263]]}}, "values": {"formation_energy_eV_per_atom": -0.835, "energy_above_hull_meV_per_atom": 32, "cohesive_energy_eV_per_atom": 3.94, "band_gap_eV": 0.0, "states_at_fermi_level_per_eV_per_atom": 0.38, "unenhanced_sommerfeld_coefficient_mJ_per_K2_per_mol_of_atoms": 0.9, "density_g_per_cm3": 5.17, "volume_Å3_per_atom": 32.52, "magnetic_order": "ferromagnetic", "kind_of_order_is_decided_in_this_method": false, "net_moment_μB_per_formula_unit": 0.76, "formation_energy_with_spin_orbit_eV_per_atom": -0.838, "band_gap_with_spin_orbit_eV": 0.0, "dimensions_of_bonding": 3, "is_polar": true, "nearest_neighbours_Å": {"Sn–Sn": 2.9, "Ca–Sn": 3.26, "La–Sn": 3.35}, "neighbours": {"Ca1": "6 Sn (2 at 3.36 and 4 at 3.45 Å), 4 Ca at 3.87 Å and 1 La at 4.01 Å", "Ca2": "4 Sn (2 at 3.26, 1 at 3.27 and 1 at 3.28 Å), 2 Ca at 3.87 Å and 6 La (4 at 3.87 and 2 at 3.89 Å)", "La1": "6 Sn (2 at 3.38 and 4 at 3.43 Å) and 5 Ca (4 at 3.89 and 1 at 4.01 Å)", "La2": "6 Sn (2 at 3.35 and 4 at 3.45 Å) and 4 Ca at 3.87 Å", "Sn1 and Sn3": "1 Sn at 2.90 to 2.92 Å, 4 Ca at 3.26 to 3.45 Å and 4 La at 3.35 to 3.45 Å", "Sn2": "1 Sn at 2.90 Å, 2 Ca at 3.28 Å and 6 La (2 at 3.38 and 4 at 3.45 Å)"}, "lowest_mixture_of_other_formulas": [{"formula": "La4Sn3", "space_group": "I-43d", "share_of_atoms": 0.438, "formation_energy_eV_per_atom": -0.931, "structure_is_by_analogy": true}, {"formula": "Ca2Sn", "space_group": "Pnma", "share_of_atoms": 0.338, "formation_energy_eV_per_atom": -0.766, "structure_is_from": "the Materials Project"}, {"formula": "Ca3La2Sn4", "space_group": "P2_1/c", "share_of_atoms": 0.225, "formation_energy_eV_per_atom": -0.892, "structure_is_by_analogy": true}], "energy_above_that_mixture_meV_per_atom": 32}, "notes_on_the_results": {"notes": ["The relaxed crystal is itself among the listed phases, one from Alexandria.", "The magnetic order is undecided, since no order with opposed spins was tried. DFT often gives a metal weak moments that the real one lacks, so this one's may not be real.", "Its states at the Fermi level have no value with spin–orbit coupling, since the ground state and the further runs with it and without it don't all have the same net moment, which may or may not be the coupling's doing."]}, "run_times": {"relaxation_and_ground_state": ["The learned potential PET-MAD, first guess at the structure, which DFT may not use (10 atoms): 10 s on 4 vCPUs (AMD EPYC).", "r²SCAN single point, 5 runs (10 atoms): from 15 s (90 k-points, light settings) to 50 s (90 k-points, spin-polarised, light settings) on 4 vCPUs (AMD EPYC), summing to 3.0 min.", "r²SCAN single point (10 atoms, 252 k-points, spin-polarised): 41 s on 16 vCPUs (AMD EPYC).", "r²SCAN relaxation (10 atoms, 128 k-points, spin-polarised, 6 steps): 74 s on 16 vCPUs (AMD EPYC).", "r²SCAN single point with band energies (10 atoms, 252 k-points, bands at 118 k-points, spin-polarised): 59 s on 16 vCPUs (AMD EPYC).", "r²SCAN single point with density of states (10 atoms, 54 k-points, 432-point k-mesh for the density of states, spin-polarised): 21 s on 16 vCPUs (AMD EPYC).", "r²SCAN+SOC single point with density of states (10 atoms, 54 k-points, 432-point k-mesh for the density of states): 8 s on one H100 GPU.", "Together these used 65 vCPU-minutes and 8 s of an H100."]}}